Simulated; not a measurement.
{"formula": "NbPdCu2", "space_group": "Pmmn", "property": "electric field gradients and quadrupole couplings", "method": {"name": "r²SCAN", "program": "our DFT code", "known_error": "In our tests on 74 crystals, 83 quadrupole couplings of various elements lay typically 10% from the measured ones, and within 25% four times in five, though small ones can be far off."}, "notes": ["The gradients are for atoms at rest. Vzz is the tensor's principal value of largest size. A coupling is the size of eQVzz/h, for the isotope's tabulated quadrupole moment Q (Stone, IAEA, INDC(NDS)-0833, 2021).", "The gradient at Pd is what is left of large parts that cancel. In our repeats of gradients over 0.3 × 10²¹ V/m² that passed our other checks, our DFT code's and VASP's sizes differed by over a quarter at 3 of 36 sites of Pd and 12 of 55 of Pt."], "caution": "Some of these results are doubtful; see the notes after them.", "values": {"sites": {"Nb": {"Vzz_1e21_V_per_m2": 3.95, "asymmetry": 0.62, "isotope": "93Nb", "quadrupole_coupling_size_MHz": 30.5, "highest_NQR_line_MHz": 4.93}, "Pd": {"Vzz_1e21_V_per_m2": 4.23, "asymmetry": 0.37, "isotope": "105Pd", "quadrupole_coupling_size_MHz": 67.5, "highest_NQR_line_MHz": 19.7}, "Cu": {"Vzz_1e21_V_per_m2": 1.95, "asymmetry": 0.3, "Vzz_axis": "along its bonds to Nb and Pd", "isotope": "63Cu", "quadrupole_coupling_size_MHz": 10.4, "highest_NQR_line_MHz": 5.25}}}, "structure": {"origin_choice": 2, "cell": {"a": 4.422, "b": 5.556, "c": 4.537}, "sites": [["Nb", "2a", 0.25, 0.25, 0.1595], ["Pd", "2b", 0.25, 0.75, 0.1693], ["Cu", "4e", 0.25, 0.5019, 0.6582]], "relaxed_in": "r²SCAN", "starting_structure": "a calculated one from the Open Quantum Materials Database"}, "ground_state": {"method": "r²SCAN", "program": "our DFT code", "energy_above_hull_meV_per_atom": 75, "magnetic_order": "none"}, "notes_on_the_results": {"notes": ["By Löwdin's projections, Cu's d orbitals hold 9.67 electrons, and dxy + dx²−y² − (dxz + dyz)/2 − dz² is +0.03, with z along the axis of Vzz. These counts move charge from anions to cations, so they compare only between sites with like neighbours, and to about 0.03 electron. A positive imbalance makes Vzz more positive, but uneven p orbitals, which aren't counted, often outweigh it.", "At Nb and Pd, a coarser mesh of k-points may change the gradient by up to a quarter, or by 0.04 × 10²¹ V/m² where it is small."]}, "run_times": {"this_property": ["Our DFT code, r²SCAN single point with electric field gradients, 2 runs (8 atoms): 13 s (1,600 k-points) and 20 s (3,600 k-points) on 16 vCPUs (AMD EPYC).", "Our DFT code, r²SCAN single point (8 atoms, 768 k-points): 51 s on 4 vCPUs (Intel Xeon).", "Together these used 12 vCPU-minutes."]}}